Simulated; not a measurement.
{"formula": "Sr3La", "space_group": "P-6m2", "property": "magnetic ground state among collinear orders", "method": {"name": "r²SCAN", "program": "dft", "known_error": "On metals with no moment on V to Ni or in an f shell in our tests, it told rightly whether a magnet has a net moment or is an antiferromagnet in 4 of 7, gave moments to 7 of 18 that have no magnetic order, and made weak magnets' moments several times too large. Its competing phases and elements may have used any of our builds. Put on one zero, their energies agreed within 0.13 meV per atom in nine of ten, but about one magnetic run in fifty ended in another state."}, "notes": ["The moments are spins alone, and a site's is that within a sphere whose radius is about 0.4 of its atom's shortest bond.", "A label such as Sr1 counts that element's sites, in the structure's order.", "The polarisation is averaged over about 0.1 eV.", "r²SCAN can give a metal moments that are too large, or that the real one lacks, and can choose the wrong order."], "caution": "Some of these results are doubtful; see the notes after them.", "values": {"magnetic_order": "ferromagnetic", "kind_of_order_is_decided_in_this_method": false, "net_moment_μB_per_formula_unit": 0.99, "magnetisation_T": 0.056, "site_moments_μB": {"Sr1": [0.07, 0.0], "Sr2": [0.21, -0.05], "La": 0.3}, "spin_polarisation_at_fermi_level_percent": 34, "whole_band_gap_of_the_insulating_spin_eV": 0.14, "list_of_orders_from_another_structure_or_filling": [{"order": "spins opposed in none of the La–La pairs at 4.14 Å and half at 13.80 Å", "energy_meV_per_magnetic_atom": -18.4}, {"order": "spins opposed in none of the La–La pairs at 4.14 Å and all at 13.80 Å", "energy_meV_per_magnetic_atom": -3.2}, {"order": "parallel spins (0.4 μB on La)", "energy_meV_per_magnetic_atom": 0}, {"order": "spins opposed in 2/3 of the La–La pairs at 4.14 Å and all at 13.80 Å", "energy_meV_per_magnetic_atom": 80}]}, "structure": {"cell": {"a": 4.149, "c": 13.704}, "sites": [["Sr", "1a", 0, 0, 0], ["Sr", "2h", "1/3", "2/3", 0.2627], ["La", "1b", 0, 0, 0.5]], "relaxed_in": "r²SCAN", "starting_structure": "a calculated one from the Alexandria database"}, "ground_state": {"method": "r²SCAN", "program": "dft", "energy_above_hull_meV_per_atom": 47}, "notes_on_the_results": {"notes": ["By their coarse meshes of k-points, the list's energies can be several meV off.", "The runs in the list of orders had another structure, spin state or filling of the orbitals than the ground state, so their energies don't measure the coupling of its spins.", "The magnetic order is undecided, since an order that lay near or below parallel spins in rougher runs has no final run on this structure. The values are for the lowest that has one.", "This is the lowest state found from eight collinear starts. The list's distances and energies, per La, are from rougher runs with fewer k-points, on the structure to which parallel spins first relaxed. With the two compared states relaxed and with the full k-points, the best other state lies 8.8 meV per La higher. The list leaves out further states, from +107 up.", "Parallel spins gain 30 meV per La by a distortion that changes the crystal's symmetry, to which an opposed order led.", "A distortion to a lower symmetry shifts atoms by up to 0.04 Å, which is averaged out in the structure that is given.", "Another order, which lay 3.2 meV per La below parallel spins in the rougher runs, has no final run on this state's structure. So their lead may be smaller.", "It is a half-metal, with its gap in the minority spin. The polarisation's average reaches an edge of that gap, so the polarisation isn't a half-metal's 100% in the other spin, and the crystal may only be near one."]}}